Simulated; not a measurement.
{"formula": "RbPuTe2", "space_group": "P6_3/mmc", "property": "magnetic ordering temperature, exchange couplings and magnons", "method": {"name": "r²SCAN+rVV10 fit to collinear orders' energies, with a classical Monte Carlo", "program": "The DFT code and UppASD 6.0.2", "known_error": "Our tests had too few crystals with such spins to give its error."}, "notes": ["These values belong to the calculated collinear order, which may well not be the real one, and another order would have others.", "The couplings are from the energies of collinear orders, with the relaxed crystal held. 11 runs were made, in cells of up to 32 atoms. The k-meshes have 18 to 98 points. The order's distortion, which is averaged out of the structure, is left out of these runs too. It lowers the calculated order, so the model can understate that order's stability and its ordering temperature.", "The Curie–Weiss temperature is much rougher than an ordering temperature, and can have the wrong sign where couplings compete.", "With the same couplings, quantum spins S would have mean-field and Curie–Weiss temperatures (S + 1)/S times as large as these classical ones.", "The remaining notes are on the crystal's structure and ground state.", "A partly filled 5f shell has several states in r²SCAN, and a calculation can end in one that is up to 0.1 eV per atom above the lowest, with another gap and another ranking of the magnetic orders.", "r²SCAN+rVV10 can choose the wrong magnetic order, or give one to a crystal that really has none."], "caution": "The crystal's structure or ground state is in some doubt; see the notes after the results.", "structure": {"cell": {"a": 4.609, "c": 16.781}, "sites": [["Rb", "2c", "1/3", "2/3", 0.25], ["Pu", "2a", 0, 0, 0], ["Te", "4f", "1/3", "2/3", 0.6017]], "relaxed_in": "r²SCAN+rVV10", "starting_structure": "a calculated one from the Alexandria database"}, "values": {"curie_temperature_K": null}, "ground_state": {"method": "r²SCAN+rVV10", "program": "dft", "energy_above_hull_meV_per_atom": 0, "magnetic_order": "ferromagnetic", "kind_of_order_is_decided_in_this_method": false}, "notes_on_the_results": {"notes": ["Because of the f moments of Pu, none of the figures below is given as a value.", "They are fitted to E = −Σ J e·e over pairs of unit vectors, so a positive J favours parallel spins. There are 4 couplings, out to 9.2 Å, which take in those of longer bonds. The fit misses the energies by 0.10 meV per spin, where those energies span 9.0 meV per spin. So large a misfit could hide weak couplings that matter, so the results are rough. The spins are Pu 5.0 μB, by the orders' net moments. Spin–orbit coupling is left out, and the functional describes the f moments of Pu badly, so what follows may be far from the truth. One of the orders lies 0.39 meV per spin below the calculated order.", "The chief couplings in meV, each with the first atom's number of such neighbours: Pu–Pu +0.78 (6 at 4.61 Å), +1.37 (6 at 7.98 Å), −0.16 (2 at 8.39 Å), −0.78 (6 at 9.22 Å).", "All of one atom's couplings add up to: Pu +7.89 meV.", "Cooled in UppASD, the model ends in another collinear order, 0.32 meV per spin below this order. That gain is 7.6% of the cooled state's energy. In that state the Pu–Pu pairs at 8.39 Å that are parallel in this order have a mean cosine of −1.00.", "In a classical Monte Carlo (UppASD) the cooled state orders at 19 K, against 33 K in mean field. That state isn't the collinear order that was calculated. The Curie–Weiss temperature is +31 K for these classical spins.", "The remaining notes are on the crystal's structure and ground state.", "The ground state's moments on plutonium are the spins alone, without the orbital moments that spin–orbit coupling brings. The real moments on plutonium, and their order, may be quite different, or they may vanish.", "The gap depends on the magnetic order: on the k-points of the final runs in r²SCAN+rVV10, an order with opposed spins at +8.7 meV per Pu has a gap about 0.4 eV wider than the given order's.", "A distortion to a lower symmetry strains the crystal by up to 1.0% and shifts atoms by up to 0.04 Å, which is averaged out in the structure that is given.", "In r²SCAN+rVV10, a gap as narrow as this crystal's is often half the real one, or less."]}, "run_times": {"this_property": ["r²SCAN+rVV10 single point, 8 runs (spin-polarised): from 55 s (16 atoms, 30 k-points) to 29 min (32 atoms, 18 k-points) on 16 vCPUs (Intel Xeon), summing to 56 min.", "r²SCAN+rVV10 single point, 2 runs (8 atoms, 98 k-points, spin-polarised): 82 s to 2.1 min each on 4 vCPUs (Intel Xeon).", "r²SCAN+rVV10 single point (32 atoms, 20 k-points, spin-polarised): 5.4 min on 32 vCPUs (AMD EPYC).", "UppASD, classical Heisenberg Monte Carlo temperature scan with the model's ground state (2 spins and 20 couplings per cell, supercells of some thousands of spins): 38 s on 16 vCPUs (AMD EPYC).", "Together these used 18 vCPU-hours."]}}